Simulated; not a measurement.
{"formula": "Zr(PO4)F", "space_group": "C2/c", "property": "point defect", "of": {"defect": "S on F's site"}, "method": {"name": "DD-RSH-CAM supercell at one k-point, with the atoms held where r²SCAN left them after a search in PBEsol, and corrected for its size", "program": "VASP 6.6.1, with our DFT code for the band gap and the permittivities, and pydefect 0.10.1 for the correction", "known_error": "Four deep acceptors' levels were 0.4 to 1.2 eV deeper than measured."}, "notes": ["Charges from +3 to −1 were calculated, in a supercell of 70 atoms whose images lie 10.7 Å apart. There, at one mean-value k-point, away from Γ, VASP relaxed 17 defect structures with PBEsol, and then, with r²SCAN, the best at each charge that the defect held. A relaxation stops, often at its first step in the second functional, once it is predicted to gain under 4 meV more in the first or 8 meV in the second, and that gain is counted. One that runs out of steps may have up to 50 meV left. The size correction (after Kumagai and Oba) uses a static permittivity of 7.9 to 10.6 by axis.", "The remaining notes are on the crystal's structure and ground state.", "The gap in r²SCAN is typically 20 to 30% too narrow, by our tests."], "caution": "Some of these results are doubtful; see the notes after them.", "structure": {"cell": {"a": 7.717, "b": 7.373, "c": 7.715, "beta": 117.81}, "sites": [["Zr", "4c", 0.25, 0.25, 0], ["P", "4e", 0, 0.1303, 0.25], ["O", "8f", 0.0978, 0.2494, 0.1585], ["O", "8f", 0.1553, 0.0084, 0.408], ["F", "4e", 0, 0.6632, 0.25]], "relaxed_in": "r²SCAN", "starting_structure": "a guess, made by putting other elements into another crystal's structure, and relaxing or resizing it with learned potentials"}, "values": {"host_band_gap_eV": 8.68, "stable_charges": [3, 2, 1, 0, -1], "further_charges_may_be_stable": true, "transition_levels": [{"charges": "+3/+2", "above_valence_band_eV": 3.08, "below_conduction_band_eV": 5.6}, {"charges": "+2/+1", "above_valence_band_eV": 3.08, "below_conduction_band_eV": 5.6}, {"charges": "+1/0", "above_valence_band_eV": 3.33, "below_conduction_band_eV": 5.35}, {"charges": "0/-1", "above_valence_band_eV": 4.47, "below_conduction_band_eV": 4.21}]}, "ground_state": {"method": "r²SCAN", "program": "our DFT code", "energy_above_hull_meV_per_atom": 7, "magnetic_order": "none"}, "notes_on_the_results": {"notes": ["VASP then ran DD-RSH-CAM on five of the defect's structures and on the perfect cell, with the atoms held. Those are the states that were stable in r²SCAN or might become so, and the hybrid hasn't tested any other charge. The valence-band top is the perfect cell's highest level, moved by r²SCAN's step from its k-point to the true top, and the gap of 8.7 eV is DD-RSH-CAM's by our DFT code. DD-RSH-CAM's share of exact exchange falls from 100% at short range to 34% at long range, which is the inverse of the crystal's electronic permittivity, and is half way between at 0.4 Å. Where a band edge is made of d levels whose shell isn't full, DD-RSH-CAM's gap can be far too wide: by 1 to 3 eV in the monoxides from MnO to NiO (Liu et al., 2020, J. Phys.: Condens. Matter 32, 015502). In our tests it is 0.7 eV too wide in TiO₂, whose shell is empty, and in LiCoO₂, whose cobalt has no moment, it is 6.5 eV where HSE06 gives 4.2.", "As the Fermi level rises through the gap, the defect's charge goes from +3 to +2, then +1, then 0, then −1. (+3/+2) lies 3.08 eV above the valence-band top and 5.60 eV below the conduction-band bottom. (+2/+1) lies 3.08 eV above the valence-band top and 5.60 eV below the conduction-band bottom. (+1/0) lies 3.33 eV above the valence-band top and 5.35 eV below the conduction-band bottom. (0/−1) lies 4.47 eV above the valence-band top and 4.21 eV below the conduction-band bottom.", "Counting from the valence-band top, the study from r²SCAN's energies, in HSE06's gap of 6.1 eV, has (+3/+2) at 1.43 eV; (+2/+1) at 1.57 eV; (+1/0) at 1.88 eV; (0/−1) at 2.79 eV. That puts (+3/+2) 4.71 eV, (+2/+1) 4.56 eV, (+1/0) 4.25 eV and (0/−1) 3.34 eV below HSE06's conduction-band bottom.", "At a charge of −1, it has 2 Zr at 2.34 Å, where F had 2 Zr at 2.09 Å, and lies 0.5 Å off the site. At a charge of 0, with one unpaired electron and 83% of the atoms' spin on one S, it has 2 Zr at 2.52 Å and 5 O at 2.90 to 3.04 Å, where F had 2 Zr at 2.09 Å and 3 O at 2.91 to 3.01 Å, and lies 0.5 Å off the site. At a charge of +1, it has 1 O at 1.75 Å, where F had 2 Zr at 2.09 Å (of which 2 Zr are now 2.66 Å away), and lies 1.0 Å off the site. At a charge of +2, with one unpaired electron and 74% of the atoms' spin on one S, it has 1 O at 1.66 Å, where F had 2 Zr at 2.09 Å (of which 2 Zr are now 2.70 to 4.63 Å away), and lies 2.3 Å off the site. At a charge of +3, it has 2 O at 1.65 to 1.68 Å, where F had 2 Zr at 2.09 Å (of which 2 Zr are now 2.80 to 4.26 Å away), and lies 2.0 Å off the site.", "At a charge of +2, DD-RSH-CAM leaves a force of 1.8 eV/Å, net of any in the perfect cell, on an atom, so that state might gain up to some tenths of an eV by relaxing.", "No charge more positive than +3 was calculated, though it may reach one, so a level may be missing. At a charge of +2 and +3 it has moved so far that it is really an interstitial beside a vacancy. Only the nearest neighbours are listed, so longer bonds may be left out.", "The charge +2 is stable by only 0.01 eV, which is within this method's error, so it may not be stable at all."]}, "run_times": {"this_property": ["Our DFT code, r²SCAN DFPT permittivity and Born charges with their ground state (14 atoms, 45 k-points, further k-points of its own for the field's response): 13 s on 16 vCPUs (AMD EPYC).", "Our DFT code, RPA@r²SCAN dielectric matrix at one q-point with its ground state (14 atoms, 3 k-points, 810 empty bands, 150 eV screening cutoff): 14 s on 16 vCPUs (Intel Xeon).", "Our DFT code, DD-RSH-CAM single point (14 atoms, 45 k-points): 51 s on 16 vCPUs (Intel Xeon).", "Our DFT code, DD-RSH-CAM's screened stand-in single point with band energies (14 atoms, 45 k-points, bands at 5 k-points): 2.2 min on 16 vCPUs (Intel Xeon).", "Our DFT code, r²SCAN single point (14 atoms, 45 k-points): 8 s on 4 vCPUs (Intel Xeon).", "Our DFT code, HSE06 single point with band energies (14 atoms, 45 k-points, bands at 5 k-points): 53 s on 16 vCPUs (Intel Xeon).", "Our DFT code, r²SCAN single point with band energies (14 atoms, 96 k-points, bands at 4 k-points): 11 s on 4 vCPUs (Intel Xeon).", "Our DFT code, r²SCAN DFPT Γ-point phonons, permittivity and Born charges with their ground state (14 atoms, 45 k-points, further k-points of its own for the field's response): 35 s on 16 vCPUs (Intel Xeon).", "pydefect, finite-size charge corrections, 22 runs: 1 to 3 s each on 4 vCPUs, summing to 47 s.", "Its runs, timed or not, include those on the perfect crystal, and the semilocal search for the defect's structures."]}}